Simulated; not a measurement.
{"formula": "Na3ZnH5", "space_group": "I4/mcm", "property": "spin–orbit splittings at the band edges", "method": {"name": "r²SCAN with spin–orbit coupling", "program": "dft", "known_error": "In our tests on 11 semiconductors with no atom heavier than tellurium, r²SCAN's split-off energies were typically 5% under the measured ones (in Carrier and Wei, arXiv:cond-mat/0403409), while its gaps are usually too narrow, and its spin splittings have had only one test against measurement (Sakano et al., arXiv:1205.3005)."}, "notes": ["The bands, and so the gap, were made self-consistent with spin–orbit coupling, with no atom moved.", "The crystal has an inversion, which with time reversal keeps every level twofold, so no band's spins are split.", "Coordinates of k are in the reciprocal axes of the conventional cell.", "The remaining notes are on the crystal's structure and ground state.", "The gap in r²SCAN is typically 20 to 30% too narrow, by our tests."], "values": {"r²SCAN_gap_without_the_coupling_eV": 3.95, "r²SCAN_gap_with_the_coupling_eV": 3.95, "valence_top_at": "zone-boundary point k = (0, 0, 1)", "conduction_bottom_at": "near k = (0.2, 0, 0.01)", "valence_spin_splitting_meV": 0, "valence_spin_splitting_coefficient_α_eV_Å": 0, "conduction_spin_splitting_meV": 0, "conduction_spin_splitting_coefficient_α_eV_Å": 0}, "structure": {"cell": {"a": 6.613, "c": 10.088}, "sites": [["Na", "4a", 0, 0, 0.25], ["Na", "8h", 0.1811, 0.6811, 0], ["Zn", "4b", 0, 0.5, 0.25], ["H", "4c", 0, 0, 0], ["H", "16l", 0.1375, 0.6375, 0.3473]], "relaxed_in": "r²SCAN", "starting_structure": "a calculated one from the Alexandria database"}, "ground_state": {"method": "r²SCAN", "program": "dft", "energy_above_hull_meV_per_atom": 8, "magnetic_order": "none"}, "notes_on_the_results": {"notes": ["Without the coupling, neither edge is a threefold level that lies clear of the other bands, so no split-off energy is given."]}, "run_times": {"this_property": ["r²SCAN+SOC single point with band energies (18 atoms, 75 k-points, with a search for the band edges over many further k-points): 5 s on 16 vCPUs (AMD EPYC)."]}}